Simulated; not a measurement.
{"formula": "Ag3VO4", "space_group": "C2/c", "property": "the gap in a hybrid made for molecules, with unscreened exchange at long range", "method": {"name": "a long-range corrected hybrid, starting from the crystal as relaxed in r²SCAN", "program": "dft", "settings": {"hybrid": "CAM-B3LYP"}, "run_in": "CAM-B3LYP", "as_run": ["The DFT code calculated the crystal as relaxed in r²SCAN, with no atom moved, in CAM-B3LYP, which has 19% exact exchange at short range and 65% at long range, with parameters fitted to molecules."], "in_general": "CAM-B3LYP (Yanai et al., 2004) and LC-ωPBE (Vydrov and Scuseria, 2006) lack a crystal's screening. Spin–orbit coupling and zero-point motion are left out. Allowing for those, in our tests CAM-B3LYP's gaps were 1 to 3 eV too wide in semiconductors and main-group oxides, and LC-ωPBE's 4 to 5, reaching 5 and 7 with partly filled d shells. CAM-B3LYP was within about 1 eV in alkali halides and alkaline-earth fluorides. The DFT code gives the levels and the moments. Our own scripts find the band edges, taking levels between the k-mesh's points from a like hybrid of shorter range."}, "notes": ["The DFT code calculated the crystal as relaxed in r²SCAN, with no atom moved, in CAM-B3LYP, which has 19% exact exchange at short range and 65% at long range, with parameters fitted to molecules."], "structure": {"cell": {"a": 10.083, "b": 4.986, "c": 10.202, "beta": 115.64}, "sites": [["Ag", "4a", 0, 0, 0], ["Ag", "8f", 0.2378, 0.4528, 0.0945], ["V", "4e", 0, 0.5358, 0.25], ["O", "8f", 0.0931, 0.3329, 0.3979], ["O", "8f", 0.1207, 0.2653, 0.7127]], "relaxed_in": "r²SCAN", "starting_structure": "a measured one from the Crystallography Open Database"}, "values": {"band_gap_by_CAM-B3LYP_in_eV": 5.08}, "notes_on_the_results": {"notes": ["Band gap (CAM-B3LYP): 5.08 eV, indirect, from a point near k = (0, 0.59, 0) to a point near k = (0, 0.13, 0). The least direct gap is 5.50 eV, at a point near k = (0, 0.3, 0). r²SCAN's own gap is 1.16 eV, and its least direct gap is 1.47 eV. Here k is in the reciprocal axes of the conventional cell."]}, "run_times": {"this_calculation": ["CAM-B3LYP single point (16 atoms, 64 k-points): 94 s on 16 vCPUs (Intel Xeon).", "The DFT code, double-range-separated hybrid single point with band energies (16 atoms, 64 k-points, bands at 6 k-points): 2.5 min on 16 vCPUs (Intel Xeon).", "Together these used 66 vCPU-minutes."]}}